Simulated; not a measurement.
{"formula": "CdSc2S4", "space_group": "Fd-3m", "property": "an insulator's gap by self-consistent GW, the same whatever the starting functional", "method": {"name": "QSGW, starting from the crystal as relaxed in r²SCAN", "program": "VASP 6.6.1; our DFT code", "as_run": ["QSGW, by VASP on top of our DFT code's G₀W₀, on the structure that r²SCAN relaxed in our DFT code, without spin–orbit coupling or phonons. Starting from HSE06, the levels and orbitals are iterated in both G and the screening."], "by_quantity": ["band gap, least direct gap: QSGW"], "in_general": "Quasiparticle self-consistent GW iterates the levels and orbitals until they reproduce themselves, so it doesn't depend on the starting functional. Its screening lacks the attraction between electrons and holes and is too weak, so its gaps were 0.55 eV wider than measured ones on average over 154 crystals (Großmann and colleagues, 2025). Spin–orbit coupling and phonons, which both narrow gaps, are left out. Our DFT code calculates the first step and VASP the further cycles. Our own scripts extrapolate the first step in plane waves and k-points, add the cycles' change, corrected for their coarse mesh, and interpolate onto denser bands."}, "notes": ["QSGW, by VASP on top of our DFT code's G₀W₀, on the structure that r²SCAN relaxed in our DFT code, without spin–orbit coupling or phonons. Starting from HSE06, the levels and orbitals are iterated in both G and the screening."], "values": {"band_gap_by_QSGW_in_eV": 2.87, "least_direct_gap_by_QSGW_in_eV": 2.87}, "structure": {"origin_choice": 2, "cell": {"a": 10.774}, "sites": [["Cd", "8a", 0.125, 0.125, 0.125], ["Sc", "16d", 0.5, 0.5, 0.5], ["S", "32e", 0.2603, 0.2603, 0.2603]], "relaxed_in": "r²SCAN", "starting_structure": "a calculated one from the Materials Project"}, "notes_on_the_results": {"notes": ["Band gap by QSGW: 2.87 eV, direct, at Γ.", "Between the two edge states HSE06 gives a gap of 1.97 eV, one step of GW from it gives 2.66 and QSGW gives 2.87."], "on_the_method": {"caveats": ["The numerical error is about ±0.08 eV, its largest part from the first step's extrapolations."], "uncertainty_of_the_calculation": {"band gap": "0.08 eV"}}}, "run_times": {"this_calculation": ["Our DFT code, G₀W₀@HSE06 quasiparticle energies with their ground state (14 atoms, 16 k-points, 776 bands, 100 eV screening cutoff): 96 s on 4 vCPUs (AMD EPYC).", "Our DFT code, G₀W₀@HSE06 quasiparticle energies with their ground state (14 atoms, 3×3×3 k-mesh, 776 bands, 100 eV screening cutoff): 43 s on 16 vCPUs (Intel Xeon).", "Our DFT code, G₀W₀@r²SCAN quasiparticle energies with their ground state, 3 runs (14 atoms, 1 k-point): from 9 s (776 bands, 100 eV screening cutoff) to 27 s (1,571 bands, 165 eV screening cutoff) on 4 vCPUs (AMD EPYC), summing to 51 s.", "Our DFT code, G₀W₀@r²SCAN quasiparticle energies with their ground state (14 atoms, 1 k-point, 3,042 bands, 260 eV screening cutoff): 35 s on 16 vCPUs (Intel Xeon).", "Our DFT code, r²SCAN single point with band energies (14 atoms, 3×3×3 k-mesh, bands at 4 k-points): 9 s on 4 vCPUs (AMD EPYC)."]}}